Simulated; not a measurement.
{"formula": "La2Rh3ZnP4", "space_group": "P-4m2", "property": "Bader charges", "method": {"name": "r²SCAN, with Bader's analysis of the density", "program": "our DFT code", "known_error": "In our tests on over 100 crystals, our DFT code's and VASP's mean charges of an element differed by 0.01 e in the median, and by about 0.3 e at most, in perchlorates, where our DFT code's match a calculation with all the electrons."}, "notes": ["Sites are numbered by element in the order of the structure's list, and are given only where an element's atoms differ by 0.05 e or more.", "A Bader charge is not an oxidation state: in a salt it's usually smaller, and in an alloy it also counts how the atoms share the space.", "Our own script averages the atoms' charges, and gives any maximum of the density on a bond between two like atoms of a non-metal or metalloid to those atoms.", "Electrons between the atoms, as in an electride, count as an atom's unless the density has a maximum there."], "structure": {"cell": {"a": 4.222, "c": 9.682}, "sites": [["La", "2g", 0, 0.5, 0.2586], ["Rh", "1a", 0, 0, 0], ["Rh", "2g", 0, 0.5, 0.6081], ["Zn", "1b", 0.5, 0.5, 0], ["P", "1c", 0.5, 0.5, 0.5], ["P", "1d", 0, 0, 0.5], ["P", "2g", 0, 0.5, 0.8603]], "relaxed_in": "r²SCAN", "starting_structure": "a calculated one from the Alexandria database"}, "values": {"mean_charges_e": {"La": 1.58, "Rh": -0.44, "Zn": 0.5, "P": -0.59}, "charges_of_unlike_sites_e": {"P1": -0.34, "P2": -0.33, "P3": -0.85}, "mean_basin_volumes_Å3": {"La": 20.0, "Rh": 17.2, "Zn": 12.7, "P": 17.1}}, "ground_state": {"method": "r²SCAN", "program": "our DFT code", "energy_above_hull_meV_per_atom": 42, "magnetic_order": "none"}, "run_times": {"this_property": ["Our DFT code, r²SCAN single point with Bader charges (10 atoms, 576 k-points): 38 s on 4 vCPUs (AMD EPYC)."]}}